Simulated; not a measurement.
{"formula": "PbTe", "space_group": "Pm-3m", "property": "relaxed structure and formation energy", "method": {"name": "r²SCAN+rVV10", "program": "dft", "known_error": "On compounds with a large volume per atom in our tests, it missed measured formation enthalpies by 0.06 eV per atom and volumes by 1.7% on average. Its competing phases and elements may have used any of our builds. Put on one zero, their energies agreed within 0.13 meV per atom in nine of ten, but about one magnetic run in fifty ended in another state."}, "notes": ["A learned potential took the relaxation's first steps, and DFT finished it. No distortion of lower symmetry was looked for, except any that an order of spins or orbitals brings, so the crystal may be unstable against one.", "The values with spin–orbit coupling rest on a further run, with no atom moved. All the others leave it out. In our tests on four compounds of Pb, formation energies lay 0.12 eV per atom below measured enthalpies on average without the coupling, and 0.03 below with it.", "The hull is built from a list of measured and predicted phases of these elements, in the same method. Most of those were relaxed by a learned potential and then loosely by DFT, which in a few left the potential's cell as it was.", "Without spin–orbit coupling, which lowers free atoms of Tl, Pb, Bi and Po, the cohesive energy is too high.", "The states at the Fermi level are averaged over about 0.1 eV.", "The formation energy is relative to fcc Pb and trigonal Te."], "values": {"formation_energy_eV_per_atom": -0.236, "energy_above_hull_meV_per_atom": 253, "cohesive_energy_eV_per_atom": 3.04, "band_gap_eV": 0.0, "states_at_fermi_level_per_eV_per_atom": 0.58, "unenhanced_sommerfeld_coefficient_mJ_per_K2_per_mol_of_atoms": 1.37, "density_g_per_cm3": 8.95, "volume_Å3_per_atom": 31.05, "magnetic_order": "none", "formation_energy_with_spin_orbit_eV_per_atom": -0.165, "band_gap_with_spin_orbit_eV": 0.0, "states_at_fermi_level_with_spin_orbit_per_eV_per_atom": 0.73, "dimensions_of_bonding": 3, "is_polar": false, "nearest_neighbours_Å": {"Pb–Te": 3.43}, "neighbours": {"Pb": "8 Te at 3.43 Å [PbTe₈ cube]", "Te": "8 Pb at 3.43 Å"}, "shortest_distances_of_other_pairs_Å": {"Pb–Pb": 3.96}, "lowest_mixture_of_other_formulas": [{"formula": "PbTe2", "space_group": "I4/mcm", "share_of_atoms": 0.75, "formation_energy_eV_per_atom": -0.276, "structure_is_by_analogy": true}, {"formula": "Pb", "share_of_atoms": 0.25}], "energy_above_that_mixture_meV_per_atom": -29}, "measured": ["Measured on PbTe (phase not stated): band gap 0.32 eV (300 K, conduction band minimum at L).", "Measured on PbTe (rock salt, Fm-3m): band gap 0.31 eV (300 K).", "Measured on PbTe (rock salt, Fm-3m): band gap 0.19 eV (4 K, earlier experiment).", "Measured on PbTe (Fm-3m): cohesive energy 465 kJ/mol (heats of formation).", "Measured on PbTe (Fm-3m): density 8.16 g/cm³ (given as specific gravity).", "Measured on PbTe (altaite, Fm-3m): density 8.16 g/cm³ (293 K).", "Measured on PbTe (cubic, Fm-3m): density 8.164 g/cm³ (298 K).", "Measured on PbTe (Fm-3m): formation enthalpy -70.7 kJ/mol, or -0.366 eV/atom (298 K).", "Measured on PbTe (Fm-3m): formation enthalpy -70.3 kJ/mol.", "Measured on PbTe (altaite, Fm-3m): formation enthalpy -0.362 eV/atom.", "Measured on TePb (Fm-3m): volume 33.36 Å³/atom (120 K, diffraction).", "Measured on TePb (Fm-3m): volume 33.90 Å³/atom (diffraction).", "Measured on TePb (Fm-3m): volume 33.60 Å³/atom (diffraction)."], "structure": {"cell": {"a": 3.96}, "sites": [["Pb", "1a", 0, 0, 0], ["Te", "1b", 0.5, 0.5, 0.5]], "relaxed_in": "r²SCAN+rVV10", "before_relaxation": {"source": "a calculated one from the Materials Project", "space_group": "Pm-3m", "cell": {"a": 4.002}, "sites": [["Pb", "1a", 0, 0, 0], ["Te", "1b", 0.5, 0.5, 0.5]]}}, "notes_on_the_results": {"notes": ["Through its 8 Te, Pb shares faces with 6 Pb, edges with 12 Pb, and corners with 8 Pb.", "The crystal lies 253 meV per atom above another structure of this formula, a measured one (COD 9011358) in space group Fm-3m. That structure has a formation energy of −0.489 eV per atom and 34.2 Å³ per atom, and is listed with 2 atoms in its primitive cell. On its own mesh of k-points, that structure's gap is 1.0 eV in r²SCAN+rVV10.", "No moments survive from a start with parallel spins."]}, "run_times": {"relaxation_and_ground_state": ["r²SCAN+rVV10 single point, 3 runs (2 atoms): from 4 s (864 k-points, light settings) to 5 s (864 k-points, spin-polarised, light settings) on 4 vCPUs (AMD EPYC), summing to 14 s.", "r²SCAN+rVV10 relaxation, 2 runs (2 atoms): 7 s (1,458 k-points, 5 steps) and 15 s (3,456 k-points, 4 steps) on 4 vCPUs (AMD EPYC).", "r²SCAN+rVV10 single point with band energies (2 atoms, 686 k-points, bands at 140 k-points): 6 s on 4 vCPUs (AMD EPYC).", "r²SCAN+rVV10 single point with density of states (2 atoms, 2,000 k-points): 8 s on 4 vCPUs (AMD EPYC).", "r²SCAN+rVV10+SOC single point with density of states (2 atoms, 2,000 k-points): 14 s on 4 vCPUs (AMD EPYC).", "Together these used 4.3 vCPU-minutes."]}}